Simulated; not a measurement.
{"property": "capture of carriers at a defect's level", "host": "α-Al₂O₃", "formula": "Al2O3", "space_group": "R-3c", "defect": "Zn on a site of Al next to Zr on a site of Al", "symbol": "Zn_Al–Zr_Al", "level": "(-2/-3)", "method": "Every value is calculated by DFT, and not measured, in our plane-wave PAW DFT code. Each is under its method's name: the screened hybrid HSE06; DD-r²SCAN, which is r²SCAN with a share of 1/ε∞ = 0.322 of unscreened exact exchange; the middle-range hybrid HISS; or plain r²SCAN, whose gap is too narrow. The cell has 190 sites, on r²SCAN's lattice, with one mean-value k-point and smooth cutoffs centred on 510 eV (HSE06 and HISS) and 540 eV (DD-r²SCAN and r²SCAN). Each charge's start came from a search of many sites, shapes and spins in r²SCAN and HSE06, on an earlier build. HSE06 relaxed those starts. To find two states that a downhill path joins, one charge's structure is then given the other charge and relaxed. Each method relaxed both states at those spins, and followed each along the line through the minima, with closed shells kept unpolarised. Lower electronic states were searched for at both minima's structures, and not at the other points. The points take a looser SCF tolerance than the default, which moved a test's energy by under 0.2 meV. Where the carrier leaves its orbital on the defect, the difference of the two curves is extended as a straight line. Levels have Kumagai and Oba's correction (Phys. Rev. B 89, 195205), and count from that method's own band edges. The ions beyond the cell are added, as a second vibration that a point charge displaces, to the relaxation energies, Huang–Rhys factors, light, barriers and cross-sections. Cross-sections follow Alkauskas, Yan and Van de Walle (Phys. Rev. B 90, 075202), on each method's anharmonic curves. All take HSE06's electron–phonon coupling with the bands within 26 meV of the edge, uncorrected for the cell's charge, and a point charge's Sommerfeld factor at HSE06's harmonic mean mass. That analysis is by our own code. There is no spin–orbit coupling, dispersion term, vibrational entropy or narrowing of the gap by vibrations.", "lab_check": {"result": "This kind missed most of the marks that were set before it was compared with measurements. Only its levels passed. The figures are HSE06's, mostly for Si, Ge and GaN, and no gate oxide or silicon nitride was checked.", "levels": "Passed in HSE06 and DD-r²SCAN, and missed in the other two. 55 of 57 were found, and missed by 0.13 eV on average (10% of the gap), and by up to 0.67. DD-r²SCAN's missed by 0.13, HISS's by 0.18 and r²SCAN's by 0.28. Differences within a host missed by 0.14 eV, which is 90% of their mean size, though those over 0.2 eV had the right sign in 93% of pairs. The only three in oxides (Ga₂O₃ and ZnO) were all about 0.4 eV too shallow (34 to 71% of their depth). HSE06's gaps of GaN and AlN are 8% too narrow, and the other hybrids' 5 to 16% too wide. Oxides' gaps may be further off.", "relaxation_energies": "Missed. 20 were too large by 0.17 eV on average (53% of the measured mean), as an offset and not a factor, and the other hybrids' were larger still. In GaN about 0.07 eV of that comes from how the measured ones are defined. Changes within a host were good to 28%, and those over 0.1 eV had the right sign in 96% of pairs. Ten phonon energies were 37% too low, largely as they leave out the ions beyond the cell.", "light": "Missed. All 16 energies were too low, by 0.45 eV on average (17%; DD-r²SCAN's missed by 12% and HISS's by 11%) and by up to 1.3 in ZnO, though changes over 0.2 eV within a host all had the right sign. Ten widths in GaN were within 11% on average, but their order was unreliable.", "cross_sections": "Missed badly. 30 of 44 got a value. The 16 that release under three times their relaxation energy were off by a median factor of 10, and by up to 10⁵. The other 14 were off by a median factor of about 6,000, and by up to 10¹⁰ or more, nearly all too low, as were all 7 at attractive centres.", "barriers": "Missed. The cross-sections' own had a value for only 11, which missed by 0.02 eV on average, or as much as their size. Of the 16 classical barriers on the curves, 8 were under 0.1 eV, and the rest were 0.12 to 2.3 eV. So a high barrier or a small cross-section here doesn't show that the real capture is slow."}, "known_error": "A random sample, of 69 levels of 25 defects, was repeated in HSE06 in a cell about twice as large, at one k-point. In gaps over 2 eV the levels moved by 0.3% of the gap on average, the relaxation energies by 1.5% of their mean and the barriers by 5% of theirs. In narrower gaps those were 1.3%, 7% and 27%, the last mostly in a few cases. Cross-sections typically moved under twofold, but at worst by over 10⁵ (in Ge). By the later, fuller set of those repeats, about one in nine distances between the minima, and one in seven Huang–Rhys factors, moved by 10% or more. Searching 26 crossings in all coordinates changed their barriers by about 20% of their mean, and lowered 5 by over 0.1 eV. In a small cell, VASP's HSE06 repeated 172 sums of the two relaxation energies to 0.3% of their mean in the wider gaps, and to 0.5% in the narrower. In one more it ended in another electronic state, and was 55% higher. A barrier that rests on an extended curve is rough. Searching 61 defects again, with three times the random moves, found a lower state at 7 of their 183 stable charges (4%).", "definitions": "Q is the mass-weighted distance along the straight line from the higher charge's minimum (x = 0) to the lower's (x = 1). A charge's relaxation energy is its energy at the other's structure above its own minimum. Its phonon energy is from the cell's curvature along Q about that minimum, and its Huang–Rhys factor counts the phonons in its relaxation. A barrier on the curves is the least classical energy at which the two states meet, with the carrier at its band's edge. Tunnelling or a crossing off the line can make a real activation energy far lower, and a repulsive centre's field adds to it. Marcus's is (released − λ)²/4λ, for the mean relaxation energy λ, where the two are within twofold. A capture is inverted if it releases more than the final charge's relaxation energy. Light's energies are vertical ones, between the level and that band's edge. They're given where they lie in the gap and both charges keep the carrier on the defect, and don't show that it glows. A width is at half height, for a Gaussian. It takes one vibration along the line for all those in the cell, and so is narrower than they would give wherever soft and stiff ones both take part. A cross-section is for direct capture by many phonons alone, into one final structure, and is the coefficient over √(3kT/m), with the density-of-states mass. It leaves out capture through excited or hydrogen-like states, other vibrations, Auger capture and light, so a real one can be far larger. The carrier is taken to be in its band, though many oxides trap holes by themselves. A host's atom between the sites, with an empty site beside it, has sometimes just swung aside by about 1 Å, with its bonds whole. A small v is a vacancy.", "notes_with_values_in_HSE06_unless_they_name_another_method": ["Some of these results are doubtful; see the notes after them."], "band_gap_eV": {"HSE06": 8.11, "DD-r²SCAN": 10.15, "HISS": 9.45, "r²SCAN": 7.15}, "level_above_valence_band_eV": {"HSE06": 8.03, "DD-r²SCAN": 9.16, "HISS": 8.78, "r²SCAN": 7.25}, "distance_between_the_minima_u½Å": {"HSE06": 1.04, "DD-r²SCAN": 1.06, "HISS": 1.01, "r²SCAN": 1.31}, "longest_move_of_an_atom_Å": {"HSE06": 0.09, "DD-r²SCAN": 0.09, "HISS": 0.09, "r²SCAN": 0.12}, "part_of_each_relaxation_energy_from_ions_beyond_the_cell_eV": 0.39, "states": [{"charge": -2, "net_spin_μB": 0, "structure_in_HSE06": "One Zn lies 0.98 Å from a 6-fold site of Al, with 3 O at 1.96 Å. One Zr lies on a 6-fold site of Al, with 6 O at 2.05 to 2.23 Å and 1 Zn at 2.63 Å. Those two atoms are 2.63 Å apart.", "relaxation_energy_eV": {"HSE06": 1.02, "DD-r²SCAN": 1.08, "HISS": 1.07, "r²SCAN": 1.09}, "phonon_energy_meV": {"HSE06": 70, "DD-r²SCAN": 72, "HISS": 75, "r²SCAN": 59}, "Huang_Rhys_factor": {"HSE06": 13.0, "DD-r²SCAN": 13.0, "HISS": 13.0, "r²SCAN": 15.0}}, {"charge": -3, "net_spin_μB": 1, "structure_in_HSE06": "One Zn lies between the sites, with 3 O at 1.99 to 2.00 Å. One Zr lies on a 6-fold site of Al, with 6 O at 2.10 to 2.26 Å and 1 Zn at 2.60 Å. A 6-fold site of Al is empty, 1.02 Å from the Zn and 3.62 Å from the Zr. Those two atoms are 2.60 Å apart.", "relaxation_energy_eV": {"HSE06": 0.99, "DD-r²SCAN": 1.05, "HISS": 1.05, "r²SCAN": 0.97}, "phonon_energy_meV": {"HSE06": 68, "DD-r²SCAN": 70, "HISS": 73, "r²SCAN": 54}, "Huang_Rhys_factor": {"HSE06": 12.0, "DD-r²SCAN": 13.0, "HISS": 13.0, "r²SCAN": 14.0}}], "electron_capture": {"reaction": "Zn_Al–Zr_Al(-2) + e⁻ → Zn_Al–Zr_Al(-3)", "centre": "repulsive", "energy_released_eV": {"HSE06": 0.09, "DD-r²SCAN": 0.99, "HISS": 0.66, "r²SCAN": -0.1}, "barrier_on_the_curves_eV": {"DD-r²SCAN": 0.0, "HISS": 0.04}, "Marcus's_barrier_eV": {"HSE06": 0.21, "DD-r²SCAN": 0.0, "HISS": 0.04, "r²SCAN": 0.31}, "absorbed_light_that_frees_the_carrier_eV": {"HSE06": 1.11, "DD-r²SCAN": 2.07, "HISS": 1.73, "r²SCAN": 0.98}, "doubts_on_the_cross_section": "With the coupling at Zn_Al–Zr_Al(-2) instead, HSE06 gives 1.1e-24 cm².", "direct_multiphonon_cross_section_at_300_K_cm²": {"HSE06": 1.5e-22, "DD-r²SCAN": 1.5e-19, "HISS": 5.1e-20, "r²SCAN": 2.3e-24}, "its_range_among_the_hybrids_in_decades": 3.0, "in_HSE06": {"coupling_eV_per_u½Å": 0.024, "coupling_taken_at": "Zn_Al–Zr_Al(-3)", "Sommerfeld_factor_at_300_K": 0.00023, "coefficient_at_300_K_cm³_per_s": 2.9e-15, "cross_section_cm²": {"150 K": 3.8e-24, "450 K": 1.6e-21}, "its_activation_energy_near_300_K_eV": 0.15}}, "hole_capture": {"reaction": "Zn_Al–Zr_Al(-3) + h⁺ → Zn_Al–Zr_Al(-2)", "centre": "attractive", "energy_released_eV": {"HSE06": 8.03, "DD-r²SCAN": 9.16, "HISS": 8.78, "r²SCAN": 7.25}, "barrier_on_the_curves_eV": {"HSE06": "over 2.5", "DD-r²SCAN": "over 2.5", "HISS": "over 2.5", "r²SCAN": "over 2.5"}, "Marcus's_barrier_eV": {"HSE06": "over 2.5", "DD-r²SCAN": "over 2.5", "HISS": "over 2.5", "r²SCAN": "over 2.5"}, "emitted_light_eV": {"HSE06": 7.0, "DD-r²SCAN": 8.08, "HISS": 7.72, "r²SCAN": 6.17}, "its_width_at_0_K_eV": {"HSE06": 0.69, "DD-r²SCAN": 0.71, "HISS": 0.72, "r²SCAN": 0.69}, "doubts_on_the_cross_section": "In HSE06 the capture releases over three times its relaxation energy, where one vibration gives far too little, and other routes usually take over. The coupling is that of one of several orbitals of nearly the same energy, so the carrier's own may differ. An attractive centre often captures much faster through its hydrogen-like states.", "direct_multiphonon_cross_section_at_300_K_cm²": {"HSE06": "under 1e-24", "DD-r²SCAN": "under 1e-24", "HISS": "under 1e-24", "r²SCAN": "under 1e-24"}, "in_HSE06": {"coupling_eV_per_u½Å": 0.0063, "coupling_taken_at": "Zn_Al–Zr_Al(-2)", "Sommerfeld_factor_at_300_K": 46.0}}, "agreement_between_methods": {"the_level_lies": {"in the gap's upper half": "HSE06, DD-r²SCAN and HISS", "outside the gap": "r²SCAN"}, "the_lower_barrier_on_the_curves_is": {"the electron's": "HSE06, DD-r²SCAN, HISS and r²SCAN"}, "the_electron's_capture_is": {"not inverted": "HSE06, DD-r²SCAN, HISS and r²SCAN"}, "the_hole's_capture_is": {"inverted": "HSE06, DD-r²SCAN, HISS and r²SCAN"}, "range_of_λ_among_the_hybrids_as_percent_of_its_mean": 5}, "atoms_in_HSE06": {"orbital_that_takes_the_carrier": "By Löwdin's projections at x = 0.5 and one k-point, which can make like atoms differ, it has 83% on Zr1 (mostly d), and 0% on the half of the atoms that is furthest from the defect.", "bonds_and_near_distances_that_change_most_Å_from_-2_to_-3": ["O6–Zr1 2.048 → 2.132", "O4–Zr1 2.048 → 2.111", "Al2–O5 1.922 → 1.867", "O10–Al3 1.921 → 1.973", "O5–Zr1 2.048 → 2.099", "O6–Al1 1.922 → 1.874"], "columns": "atom | place at x = 0, in Å from the defect's middle | move to x = 1, in Å | moments at x = 0 and 1, in μB | Bader charges likewise", "nearest_atoms": ["Zn1 | 0.00 0.00 1.31 | 0.01 -0.02 -0.04 | 0.00 0.01 | 0.80 0.59", "Zr1 | 0.00 0.00 -1.31 | -0.02 -0.02 -0.01 | 0.00 0.67 | 2.04 1.71", "O1 | -1.95 0.12 1.47 | -0.03 0.01 0.02 | 0.00 -0.01 | -1.66 -1.68", "O2 | 0.87 -1.74 1.47 | 0.04 -0.03 0.05 | 0.00 0.01 | -1.66 -1.68", "O3 | 1.07 1.63 1.47 | 0.00 0.02 0.02 | 0.00 0.01 | -1.66 -1.67", "O4 | -0.89 1.75 -0.73 | -0.01 0.04 0.03 | 0.00 0.03 | -1.64 -1.68", "O5 | -1.07 -1.65 -0.73 | -0.07 -0.05 -0.01 | 0.00 0.03 | -1.64 -1.70", "O6 | 1.96 -0.10 -0.73 | 0.07 0.00 -0.01 | 0.00 0.05 | -1.64 -1.70", "O7 | 0.81 -1.32 -2.93 | 0.01 0.00 -0.03 | 0.00 0.01 | -1.67 -1.68", "O8 | -1.55 -0.04 -2.93 | -0.02 -0.01 -0.04 | 0.00 0.02 | -1.67 -1.69", "O9 | 0.74 1.36 -2.93 | 0.01 -0.01 -0.02 | 0.00 0.01 | -1.67 -1.69", "Al1 | 2.45 -1.40 -2.06 | -0.02 0.01 0.01 | 0.00 0.01 | 2.58 2.58", "Al2 | -2.44 -1.42 -2.06 | 0.01 0.01 -0.01 | 0.00 0.01 | 2.58 2.58", "Al3 | 0.03 -2.85 0.19 | 0.00 0.06 -0.02 | 0.00 0.03 | 2.59 2.58", "O10 | 0.72 -4.12 1.45 | 0.00 0.00 0.00 | 0.00 0.00 | -1.72 -1.72"]}, "curves_in_HSE06": {"columns": "x | Q in u½Å | the cell's energy in eV above its own minimum, of Zn_Al–Zr_Al(-2) | of Zn_Al–Zr_Al(-3). Brackets mark a point that the curve leaves out, as one charge's electrons are changing their state there or before it, and a dash one that wasn't obtained.", "points": ["-2.01 | -2.10 | 2.585 | –", "-1.47 | -1.54 | 1.397 | –", "-0.97 | -1.01 | 0.601 | –", "-0.47 | -0.49 | 0.142 | (1.215)", "0.00 | 0.00 | 0.000 | 0.591", "0.25 | 0.26 | 0.040 | 0.333", "0.50 | 0.52 | 0.159 | 0.149", "0.75 | 0.78 | 0.355 | 0.037", "1.00 | 1.04 | 0.629 | 0.000", "1.49 | 1.55 | 1.375 | 0.140", "2.01 | 2.09 | 2.482 | 0.599", "2.54 | 2.65 | 3.937 | 1.398", "3.10 | 3.24 | 5.814 | 2.597"]}, "host_crystal": {"primitive_cell_Å": ["-4.7596 0.0000 0.0000", "2.3798 -4.1219 0.0000", "-2.3798 1.3740 4.3321"], "supercell_matrix": [[-2, -3, -1], [0, 2, -1], [3, 0, -1]], "nearest_image_Å": 12.7, "means_over_directions_in_r²SCAN": {"optical_permittivity": 3.1, "static_permittivity": 10.1, "mean_longitudinal_optical_phonon_meV": 108}, "masses_of_one_band_and_valley_in_HSE06": {"electron": {"density_of_states": 0.38, "harmonic_mean": 0.38}, "hole": {"density_of_states": 2.1, "harmonic_mean": 0.9}}}, "notes_on_the_results": {"notes_with_values_in_HSE06_unless_they_name_another_method": ["In the search for starts Zn_Al–Zr_Al(-2) had another spin within 0.1 eV, so its spin is undecided.", "In Zn_Al–Zr_Al(-2) an atom lies just far enough off its site that our test doesn't count it as the named defect.", "In Zn_Al–Zr_Al(-3), Zn has left its site.", "In the search for starts this pair at -2 and -3 lay above its separated parts at every Fermi level, so there it isn't bound, and would last only while they can't move.", "In r²SCAN the level lies outside the gap, so one of the two charges would give up its carrier to a band."]}, "run_times": ["HSE06 relaxation and search for lower electronic states in our DFT code, 3 runs (190 atoms): 22 to 54 s each on one H100.", "HSE06 in our DFT code: both charges' relaxations, the points of both curves, and the searches for lower electronic states (190 atoms): 214 s on one H100.", "HSE06 relaxation of the perfect supercell, and band edges in the primitive cell, in our DFT code (190 atoms): 22 s on one H200.", "HSE06 electron–phonon couplings with the band edges in our DFT code (190 atoms): 120 s on one H100.", "DD-r²SCAN in our DFT code: both charges' relaxations, the points of both curves, and the searches for lower electronic states (190 atoms): 353 s on one H100.", "DD-r²SCAN relaxation of the perfect supercell, and band edges in the primitive cell, in our DFT code (190 atoms): 14 s on one H200.", "HISS in our DFT code: both charges' relaxations, the points of both curves, and the searches for lower electronic states (190 atoms): 284 s on one H100.", "HISS relaxation of the perfect supercell, and band edges in the primitive cell, in our DFT code (190 atoms): 28 s on one H200.", "r²SCAN in our DFT code: both charges' relaxations, the points of both curves, and the searches for lower electronic states (190 atoms): 922 s on 32 vCPUs (Intel Xeon 6975P-C).", "r²SCAN relaxation of the perfect supercell, and band edges in the primitive cell, in our DFT code (190 atoms): 12 s on 32 vCPUs (AMD EPYC)."]}